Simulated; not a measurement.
{"formula": "PoCl6F2", "space_group": "P-1", "property": "effective masses", "method": {"name": "r²SCAN+rVV10 without spin–orbit coupling or phonons, as the bare bands' conductivity masses, averaged over each edge's carriers at 300 K", "program": "The DFT code and BoltzTraP2 26.3.1"}, "notes": ["A carrier's mass is the harmonic mean over directions.", "The distance to the next band is the least at one k-point, among the states within 0.1 eV of the edge.", "Spin–orbit coupling on its heavy atoms can change the masses markedly.", "Values are capped at 50 mₑ. A heavier mass is only rough, and the interpolation's noise can make it far too light.", "Coordinates of k are in the reciprocal axes of the conventional cell.", "The remaining notes are on the crystal's structure and ground state.", "Nearly all the compounds of Po from which the hull is built are copies of like elements' compounds, so a missing competing phase is likelier than usual.", "The ground state's two gaps alone don't show whether spin–orbit coupling has inverted the bands.", "Without spin–orbit coupling, the gap in r²SCAN+rVV10 of a compound of Pb, Bi or Po can be far wider than the real one, as it is in PbTe and Bi₂Te₃.", "With spin–orbit coupling a gap in r²SCAN+rVV10 is usually too narrow, unless the bands are inverted, so it needn't be nearer the real one than the gap without."], "caution": "Some of these results are doubtful; see the notes after them.", "structure": {"cell": {"a": 3.747, "b": 8.098, "c": 7.545, "alpha": 77.85, "beta": 86.06, "gamma": 76.89}, "sites": [["Po", "1a", 0, 0, 0], ["Cl", "2i", 0.0628, 0.5455, 0.3695], ["Cl", "2i", 0.0761, 0.904, 0.6107], ["Cl", "2i", 0.1898, 0.6856, 0.9655], ["F", "2i", 0.4836, 0.0731, 0.8362]], "relaxed_in": "r²SCAN+rVV10", "starting_structure": "a guess, made by putting other elements into another crystal's structure, with its cell estimated from like compounds, by learned potentials and a fit to DFT's volumes"}, "values": {"electron_mass_mₑ": 0.83, "electron_masses_by_direction_mₑ": {"at 13° from a": 0.51, "at 17° from the normal to the ab plane": 0.67, "normal to the ac plane": 7.3}, "electron_density_of_states_mass_mₑ": 1.1, "effective_density_of_conduction_states_at_300_K_per_cm3": 3e+19, "conduction_bottom_at": "Γ", "distance_to_the_next_conduction_band_eV": 1.31, "hole_mass_mₑ": 5.9, "hole_masses_by_direction_mₑ": {"at 2° from a": 2.1, "at 3° from c": 32, "at 2° from the normal to the ac plane": "over 50"}, "hole_density_of_states_mass_mₑ": 8.4, "effective_density_of_valence_states_at_300_K_per_cm3": 6.1e+20, "valence_top_at": "Γ", "distance_to_the_next_valence_band_eV": 0.26}, "ground_state": {"method": "r²SCAN+rVV10", "program": "dft", "energy_above_hull_meV_per_atom": 116, "magnetic_order": "none"}, "notes_on_the_results": {"notes": ["Holes, whose edge lies at Γ: 2.10 mₑ at 2° from a, 31.9 at 3° from c and 610 at 2° from the normal to the ac plane, with a harmonic mean of 5.90. Their density-of-states mass, with all bands and valleys, is 8.36 mₑ. At the edge's own wavevector, the next band lies 0.36 eV lower. Among the states within 0.1 eV of the edge, that vertical distance falls to about 0.26 eV.", "With spin–orbit coupling the conduction bottom is at the zone-boundary point k = (0, 0.5, 0), so the electrons' masses may differ from these."], "on_the_method": {"known_error": "We have no test on bands as narrow as its holes', whose masses depend strongly on the functional, and whose real carriers often hop as small polarons."}}, "run_times": {"this_property": ["r²SCAN+rVV10 single point with band energies, 5 runs (9 atoms, 112 k-points): from 14 s (bands at 262 k-points) to 29 s (bands at 320 k-points) on 16 vCPUs (Intel Xeon), summing to 1.7 min.", "BoltzTraP2, band interpolation and Boltzmann transport (9 atoms, 3 bands, 657 irreducible k-points): 11 s on 4 vCPUs (AMD EPYC).", "Together these used 28 vCPU-minutes."]}}